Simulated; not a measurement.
{"formula": "Ti2IrAuAl2", "space_group": "P-6m2", "property": "altermagnetism and spin splitting", "method": {"name": "r²SCAN", "program": "dft", "known_error": "Its classing of a given order agreed with a second analysis for all 137 antiferromagnets in our tests, so it is as sure as the calculated order and structure."}, "notes": ["The values leave out spin–orbit coupling.", "The remaining notes are on the crystal's structure and ground state.", "r²SCAN can give a metal moments that are too large, or that the real one lacks, and can choose the wrong order."], "values": {"is_altermagnet": false, "largest_spin_moment_within_a_sphere_μB": 0.44}, "structure": {"cell": {"a": 4.408, "c": 5.56}, "sites": [["Ti", "2g", 0, 0, 0.2308], ["Ir", "1c", "1/3", "2/3", 0], ["Au", "1f", "2/3", "1/3", 0.5], ["Al", "1d", "1/3", "2/3", 0.5], ["Al", "1e", "2/3", "1/3", 0]], "relaxed_in": "r²SCAN", "starting_structure": "a calculated one from the Open Quantum Materials Database"}, "ground_state": {"method": "r²SCAN", "program": "dft", "energy_above_hull_meV_per_atom": 58, "magnetic_order": "antiferromagnetic"}, "notes_on_the_results": {"notes": ["In the calculated order, spins are parallel out to 2.57 Å, and opposed in all of the Ti–Ti pairs at 2.99 Å. The real crystal's pattern can be another.", "It isn't an altermagnet, since a translation takes one spin's atoms to the other's, which makes the two spins' bands the same at every k-point. None of the orders that were searched is one."]}}